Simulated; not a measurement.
{"formula": "V6GaAl", "space_group": "Pm-3", "property": "magnetic moments under pressure", "method": {"name": "r²SCAN, from cells of slightly less and more volume with the shape and atoms relaxed, at 0 K", "program": "dft", "known_error": "In our tests of r²SCAN on three strongly magnetic metals, the net moment's fall with pressure was within 12% of the measured one in two of them, but three times too small in YFe₂, and in 29 crystals whose d ln m/d ln V was 1 or more, another meta-GGA found no magnetic order in half, and typically differed by a factor of two in the rest."}, "notes": ["r²SCAN can give V, Cr or Mn moments that are too large, or that the real metal lacks, and may then make it far too soft. In one test, on ten metals in which a third or more of the atoms were of those elements and had at least 1 μB, three bulk moduli were 24 to 43% below the measured ones, and the rest within 18%.", "The remaining notes are on the crystal's structure and ground state.", "r²SCAN can give a metal moments that are too large, or that the real one lacks, and can choose the wrong order."], "caution": "The crystal's structure or ground state is in some doubt; see the notes after the results.", "structure": {"cell": {"a": 4.827}, "sites": [["V", "6f", 0.2502, 0, 0.5], ["Ga", "1a", 0, 0, 0], ["Al", "1b", 0.5, 0.5, 0.5]], "relaxed_in": "r²SCAN", "starting_structure": "a calculated one from the Materials Project"}, "values": {"log_moment_slope_with_log_volume": 3.12, "hydrostatic_bulk_modulus_GPa": 131}, "ground_state": {"method": "r²SCAN", "program": "dft", "energy_above_hull_meV_per_atom": 62, "magnetic_order": "antiferromagnetic"}, "notes_on_the_results": {"notes": ["With 2% less and more volume (steps of 0.02 in ln V), and the shape and atoms relaxed, in the same magnetic order, the pressure changes by +2.75 and −2.51 GPa, which is a bulk modulus of 131 GPa.", "The integral of the spin density's size, which is 1.09 μB per atom, changes by −6.32% when squeezed and by +6.15% when stretched, so d ln m/d ln V is 3.12.", "The remaining notes are on the crystal's structure and ground state.", "In its magnetic order, a distortion strains the crystal by up to 0.9% and shifts atoms by up to 0.06 Å, which is averaged out in the structure that is given."]}, "run_times": {"this_property": ["r²SCAN relaxation in a fixed cell, 5 runs (8 atoms, 864 k-points, spin-polarised): from 21 s (2 steps) to 70 s (4 steps) on 16 vCPUs, summing to 3.7 min."]}}